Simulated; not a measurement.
{"formula": "Ag2ZnAlF7", "space_group": "Imma", "property": "Seebeck coefficient against doping and temperature", "of": {"carriers": "electrons"}, "method": {"name": "Boltzmann equation at a constant relaxation time, on r²SCAN's bands with spin–orbit coupling", "program": "The DFT code and BoltzTraP2 26.3.1"}, "notes": ["BoltzTraP2 interpolated the bands from 89 k-points that symmetry leaves distinct, and misses further points near the edges by about 1 meV.", "Each mass is that of one parabolic band with as many electrons and the same conductivity or Seebeck coefficient.", "The values without an axis are for grains of all orientations side by side.", "While one sign of carrier conducts, the coefficient depends on how the relaxation time changes with energy, and not on its length. The second set of values has scattering in proportion to the density of states, which in doped crystals missed measurements by more, nearly always falling short, and sometimes had the wrong sign.", "The highest power factor is sought among the dopings of 10¹⁷ to 10²¹ per cm³ that give the coefficient the carriers' own sign, and leave the Fermi level within 0.5 eV of the gap.", "Doping only moves the Fermi level in the static crystal's bands, which is crude at 10²¹ per cm³. Phonon drag and polarons are left out, and whether the crystal can be so doped or so heated isn't calculated.", "The remaining notes are on the crystal's structure and ground state.", "r²SCAN puts Cu's and Ag's filled d levels too high, so such a compound's gap is typically 1 to 2 eV too narrow, and can close."], "caution": "Some of these results are doubtful; see the notes after them.", "values": {"net_doping_per_cm3": [1e+18, 1e+19, 1e+20, 1e+21], "seebeck_coefficient_microvolt_per_K": {"300 K": [-413, -222, -73, null], "600 K": [-504, -308, -131, null], "900 K": [-557, -360, -174, null]}, "seebeck_coefficient_with_scattering_by_density_of_states_microvolt_per_K": {"300 K": [-364, -179, -48, null], "600 K": [-455, -261, -94, null], "900 K": [-507, -311, -131, null]}, "seebeck_coefficient_by_axis_microvolt_per_K": {"a": {"300 K": [-414, -222, -73, null], "600 K": [-504, -308, -132, null], "900 K": [-558, -361, -175, null]}, "b": {"300 K": [-414, -222, -73, null], "600 K": [-504, -308, -131, null], "900 K": [-557, -360, -174, null]}, "c": {"300 K": [-413, -222, -73, null], "600 K": [-503, -307, -131, null], "900 K": [-556, -359, -173, null]}}, "conductivity_over_relaxation_time_1e18_per_ohm_m_s": {"300 K": [0.052, 0.52, 5.0, null], "600 K": [0.05, 0.5, 4.9, null], "900 K": [0.049, 0.49, 4.8, null]}, "conductivity_over_relaxation_time_by_axis_1e18_per_ohm_m_s": {"a": {"300 K": [0.053, 0.53, 5.1, null], "600 K": [0.052, 0.52, 5.1, null], "900 K": [0.051, 0.51, 5.0, null]}, "b": {"300 K": [0.051, 0.51, 4.9, null], "600 K": [0.05, 0.5, 4.9, null], "900 K": [0.049, 0.49, 4.8, null]}, "c": {"300 K": [0.051, 0.51, 4.9, null], "600 K": [0.05, 0.49, 4.8, null], "900 K": [0.048, 0.48, 4.7, null]}}, "fermi_level_above_the_conduction_band_bottom_eV": {"300 K": [-0.06, 0.01, 0.14, null], "600 K": [-0.17, -0.05, 0.12, null], "900 K": [-0.31, -0.12, 0.1, null]}, "conductivity_mass_in_electron_masses": {"300 K": [0.55, 0.55, 0.56, null], "600 K": [0.56, 0.56, 0.57, null], "900 K": [0.57, 0.57, 0.59, null]}, "seebeck_mass_in_electron_masses": {"300 K": [0.54, 0.54, 0.54, null], "600 K": [0.54, 0.54, 0.55, null], "900 K": [0.54, 0.55, 0.55, null]}, "highest_power_factor_over_relaxation_time_1e10_W_per_m_K2_s": {"300 K": 3.1, "600 K": 8.5, "900 K": 15}, "doping_at_that_power_factor_per_cm3": {"300 K": 4e+19, "600 K": 1e+20, "900 K": 2e+20}, "seebeck_coefficient_at_that_power_factor_microvolt_per_K": {"300 K": -130, "600 K": -134, "900 K": -134}, "gap_of_these_bands_eV": 2.2}, "structure": {"cell": {"a": 7.204, "b": 10.119, "c": 7.611}, "sites": [["Ag", "4a", 0, 0, 0], ["Ag", "4c", 0.25, 0.25, 0.25], ["Zn", "4d", 0.25, 0.25, 0.75], ["Al", "4b", 0, 0, 0.5], ["F", "4e", 0, 0.25, 0.8639], ["F", "8h", 0, 0.0868, 0.2893], ["F", "16j", 0.1801, 0.1105, 0.5718]], "relaxed_in": "r²SCAN", "starting_structure": "a calculated one from the Materials Cloud three-dimensional crystals database, as copied in the data set Massive Atomic Diversity"}, "ground_state": {"method": "r²SCAN", "program": "dft", "energy_above_hull_meV_per_atom": 1, "magnetic_order": "none"}, "notes_on_the_results": {"notes": ["The bands have a gap of 2.20 eV, against a gap of 2.26 eV without spin–orbit coupling.", "Within 0.3 eV of their bottom, the conduction bands have minima at Γ (one valley).", "A null Seebeck coefficient at one doping is where the Fermi level would lie over 0.5 eV beyond the gap, which wasn't calculated."], "on_the_method": {"known_error": "In our only tests with gaps over 1 eV in r²SCAN, on three oxides and TiCoSb, whose gaps reach 2.2 eV, it fell short of all 14 measured coefficients, typically by a third."}}, "run_times": {"this_property": ["r²SCAN+SOC single point with band energies, 3 runs (22 atoms, 45 k-points): from 23 s (bands at 31 k-points) to 40 s (bands at 71 k-points) on 16 vCPUs (AMD EPYC), summing to 90 s.", "BoltzTraP2, band interpolation and Boltzmann transport (22 atoms, 17 bands, 89 irreducible k-points): 7 s on 4 vCPUs (AMD EPYC).", "BoltzTraP2, band interpolation and search for valleys (22 atoms, 17 bands, 89 irreducible k-points): 2 s on 4 vCPUs (AMD EPYC).", "Together these used 25 vCPU-minutes."]}}